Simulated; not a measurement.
{"material": "amorphous Al₇₇La₂₃ oxynitride with 17% N", "family": "amorphous high-κ oxides", "design": {"base": "Al", "second": "La", "second_percent": 23, "third": null, "third_percent": 0, "fourth": null, "fourth_percent": 0, "nitrogen": 17}, "nominal_atomic_percent": {"Al": 32.32, "La": 9.65, "N": 9.86, "O": 48.16}, "method": "One cell of this glass, which learned potentials quenched from the melt and DFT then relaxed. One cell's values scatter about the glass's. Springs kept the hot anions from pairing. So fast a quench leaves more disorder than a real glass has, and the composition may really crystallise or unmix. VASP then calculated the cells in r²SCAN+rVV10 at one k-point, without spin. A cell counts as relaxed if no force is over 0.15 eV/Å. A learned potential proposes how the ions follow a strain or a field, and directions in which it slides are pinned. That can leave one cell's modulus a fifth too high. The moduli are Voigt's averages, an upper bound. Neighbours are counted within 1.32 times the cation's usual distance to its three nearest anions, and their means are over the cations. The mean bond length averages each kind of bond's median. The formation energy is from the elements' crystals and molecules, whose runs had their own cutoff and k-meshes, with no correction. The electrons' responses are plain r²SCAN's. The spectrum is of independent electrons on a finer mesh, with the empty bands raised by HSE06's shift. Tauc's line is fitted where α is 30,000 to 200,000 per cm, and no gap is given where it ends well below the cells' lowest transitions. The index is at 633 nm, from ε∞ in a finite field, with that spectrum's dispersion.", "check_against_measurements": {"summary": "Against measurements on dense films and bulk glasses of oxides and oxynitrides, this method's mean error, and its root-mean-square error in a change, were: density 1% low and 5% (45 cases); Young's modulus 18% low and 21% (29 cases); index 1% high and 3% (34 cases); dielectric constant κ 3% low and 37% (76 cases); Tauc gap 13% low and 23% (31 cases, and 1 with no value). Over amorphous materials of all sorts, they were 1% high and 2% for 50 bond lengths, and 1% high and 13% for 53 coordination numbers. No formation energy or thermal conductivity was compared.", "properties": {"density": {"bar": "met", "least_change_taken_as_resolved": "12%"}, "Young's modulus": {"bar": "missed, with an error in a change of 21% (23% among films), against a bar of 11% and 64% for predicting no change", "least_change_taken_as_resolved": "26%"}, "refractive index": {"bar": "missed, with an error in a change of 4.1% among films, against a bar of 3.5% and 19% for predicting no change", "least_change_taken_as_resolved": "7%"}, "dielectric constant κ": {"bar": "missed, with an error in a change of 37% (45% among films), against a bar of 15% and 90% for predicting no change", "least_change_taken_as_resolved": "57%"}, "Tauc gap": {"bar": "missed, with an error in a change of 23%, against a bar of 9% and 39% for predicting no change", "least_change_taken_as_resolved": "26%"}, "mean bond length": {"bar": "missed, with an error in a change of 2.7% among films, against a bar of 2% and 22% for predicting no change", "least_change_taken_as_resolved": "4%"}, "mean coordination number": {"bar": "missed, with an error in a change of 13% (15% among films), against a bar of 10% and 69% for predicting no change", "least_change_taken_as_resolved": "17%"}}}, "atoms_in_the_cell": {"Al": 32, "La": 10, "N": 10, "O": 48}, "density_g_per_cm3": 4.085, "youngs_modulus_gpa": 122.76, "mean_coordination": 4.69, "mean_bond_length_angstrom": 2.042, "formation_energy_ev_per_atom": -2.999, "static_dielectric_constant": 11.671, "refractive_index": 1.863, "tauc_gap_ev": 4.604, "bulk_modulus_gpa": 114.647, "shear_modulus_gpa": 46.446, "electronic_dielectric_constant": 3.385, "hse06_gap_between_levels_at_gamma_ev": 3.981, "failures": [], "structure_from_the_learned_potential": {"cubic_cell_side_angstrom": 10.876, "positions_angstrom": {"Al": [[9.879, 0.413, 0.817], [8.16, 2.594, 4.863], [0.822, 0.39, 2.643], [7.76, 10.436, 4.705], [1.067, 9.052, 7.713], [2.85, 0.681, 4.511], [6.46, 6.393, 1.274], [1.396, 6.199, 3.272], [8.902, 5.381, 3.68], [6.532, 10.544, 7.665], [6.206, 2.955, 7.335], [7.088, 1.286, 2.008], [9.023, 5.247, 0.747], [3.684, 0.14, 1.524], [9.686, 9.857, 8.672], [10.552, 0.342, 5.642], [3.303, 2.731, 6.972], [1.75, 1.487, 10.509], [6.604, 3.877, 2.612], [0.544, 2.148, 8.118], [1.654, 6.345, 6.236], [2.071, 8.511, 1.541], [1.939, 9.099, 4.668], [6.969, 5.457, 9.289], [5.026, 9.037, 5.517], [3.693, 10.864, 9.004], [10.013, 2.862, 2.454], [2.131, 4.861, 9.074], [6.008, 9.157, 2.702], [10.857, 7.321, 10.333], [3.469, 6.022, 0.78], [1.06, 4.506, 0.524]], "La": [[9.448, 8.228, 2.421], [6.835, 9.337, 10.471], [4.428, 2.971, 10.377], [0.573, 3.635, 5.168], [7.983, 2.19, 9.901], [9.095, 7.713, 6.451], [9.86, 5.028, 8.328], [3.503, 3.801, 3.332], [5.948, 5.757, 5.705], [4.032, 7.626, 8.814]], "N": [[5.285, 9.873, 8.82], [3.446, 0.772, 10.716], [10.617, 8.253, 8.759], [9.357, 3.655, 3.99], [2.104, 5.317, 1.821], [7.771, 5.272, 2.105], [0.634, 5.621, 9.951], [2.056, 3.296, 10.436], [1.095, 10.738, 4.477], [2.205, 5.404, 4.743]], "O": [[7.439, 3.45, 6.2], [9.948, 2.806, 8.8], [1.779, 3.508, 7.692], [2.462, 6.119, 7.763], [7.059, 2.318, 3.502], [4.893, 7.708, 6.637], [4.733, 3.7, 6.705], [10.137, 10.387, 2.281], [4.966, 5.502, 1.55], [5.549, 4.467, 3.885], [10.454, 6.255, 3.329], [8.893, 1.774, 1.52], [6.304, 6.677, 10.356], [6.796, 1.397, 7.937], [9.296, 6.92, 0.303], [1.108, 0.822, 9.02], [10.58, 10.136, 7.07], [6.381, 10.218, 5.89], [3.575, 1.245, 2.968], [0.514, 8.233, 0.86], [3.639, 5.389, 9.975], [1.846, 7.953, 3.292], [6.964, 0.53, 0.397], [8.063, 6.317, 4.887], [2.819, 2.22, 5.355], [6.249, 3.862, 8.893], [0.101, 1.824, 6.463], [2.179, 10.19, 2.0], [4.949, 9.845, 1.561], [8.287, 4.619, 10.167], [3.534, 9.94, 5.049], [3.86, 1.546, 8.109], [9.315, 10.728, 10.159], [7.667, 6.154, 7.84], [8.836, 0.91, 5.15], [5.593, 8.252, 4.092], [0.588, 1.091, 0.876], [6.983, 8.036, 1.743], [10.803, 5.827, 6.38], [8.92, 9.137, 4.703], [1.442, 8.173, 6.119], [8.026, 9.624, 8.09], [10.32, 4.109, 1.218], [3.281, 7.747, 0.537], [0.603, 2.164, 3.155], [7.081, 10.578, 3.07], [6.123, 2.79, 1.286], [2.601, 9.502, 8.4]]}}, "structure_relaxed_by_dft": {"cubic_cell_side_angstrom": 10.871, "positions_angstrom": {"Al": [[9.872, 0.413, 0.816], [8.156, 2.585, 4.866], [0.826, 0.398, 2.643], [7.758, 10.43, 4.701], [1.065, 9.054, 7.704], [2.853, 0.68, 4.51], [6.456, 6.388, 1.279], [1.404, 6.198, 3.267], [8.91, 5.376, 3.681], [6.534, 10.534, 7.655], [6.198, 2.952, 7.33], [7.084, 1.277, 2.011], [9.024, 5.251, 0.749], [3.686, 0.143, 1.523], [9.685, 9.859, 8.67], [10.545, 0.336, 5.627], [3.301, 2.742, 6.968], [1.742, 1.481, 10.499], [6.607, 3.872, 2.619], [0.542, 2.147, 8.108], [1.653, 6.344, 6.235], [2.074, 8.516, 1.54], [1.938, 9.091, 4.665], [6.961, 5.444, 9.289], [5.021, 9.027, 5.515], [3.695, 10.863, 8.99], [10.011, 2.859, 2.451], [2.131, 4.859, 9.072], [6.003, 9.142, 2.701], [10.85, 7.328, 10.334], [3.471, 6.015, 0.777], [1.053, 4.494, 0.523]], "La": [[9.45, 8.23, 2.424], [6.822, 9.33, 10.461], [4.432, 2.959, 10.372], [0.576, 3.634, 5.168], [7.977, 2.188, 9.891], [9.094, 7.715, 6.458], [9.863, 5.035, 8.335], [3.511, 3.8, 3.328], [5.963, 5.765, 5.71], [4.022, 7.625, 8.815]], "N": [[5.282, 9.868, 8.814], [3.442, 0.77, 10.703], [10.622, 8.26, 8.761], [9.355, 3.648, 3.991], [2.108, 5.299, 1.819], [7.771, 5.27, 2.107], [0.632, 5.626, 9.957], [2.042, 3.295, 10.41], [1.099, 10.731, 4.476], [2.211, 5.405, 4.739]], "O": [[7.418, 3.449, 6.189], [9.933, 2.815, 8.771], [1.773, 3.509, 7.682], [2.45, 6.125, 7.77], [7.062, 2.309, 3.501], [4.89, 7.696, 6.637], [4.724, 3.729, 6.725], [10.127, 10.387, 2.286], [4.962, 5.499, 1.559], [5.556, 4.461, 3.893], [10.455, 6.256, 3.317], [8.885, 1.776, 1.52], [6.289, 6.664, 10.352], [6.791, 1.392, 7.929], [9.286, 6.924, 0.298], [1.083, 0.815, 9.017], [10.564, 10.123, 7.054], [6.379, 10.205, 5.882], [3.572, 1.254, 2.965], [0.513, 8.234, 0.867], [3.647, 5.373, 9.968], [1.848, 7.953, 3.283], [6.957, 0.542, 0.395], [8.076, 6.316, 4.886], [2.828, 2.217, 5.357], [6.253, 3.843, 8.898], [0.109, 1.817, 6.451], [2.178, 10.196, 1.993], [4.941, 9.83, 1.562], [8.278, 4.616, 10.171], [3.536, 9.93, 5.043], [3.863, 1.552, 8.1], [9.294, 10.714, 10.16], [7.641, 6.145, 7.831], [8.831, 0.906, 5.152], [5.599, 8.236, 4.097], [0.586, 1.097, 0.879], [6.987, 8.03, 1.738], [10.802, 5.82, 6.381], [8.927, 9.135, 4.707], [1.437, 8.166, 6.114], [8.026, 9.617, 8.08], [10.311, 4.11, 1.221], [3.27, 7.738, 0.527], [0.61, 2.171, 3.154], [7.08, 10.562, 3.066], [6.098, 2.792, 1.295], [2.602, 9.508, 8.383]]}}, "run_times": ["melt and quench on the learned potential PET-MAD-S 1.6 (with VASP's single points, to correct its pressure), 6 runs (98 to 100 atoms): 5,404 to 6,011 s each on 4 vCPUs (Intel Xeon).", "r²SCAN+rVV10 relaxation in VASP, 6 runs (98 to 100 atoms): 391 to 1,079 s each on 16 vCPUs (AMD EPYC, Intel Xeon).", "r²SCAN response to a field in VASP, 4 runs (100 atoms): 1,031 to 2,675 s each on 16 vCPUs (AMD EPYC, Intel Xeon).", "r²SCAN+rVV10 force constants in VASP, 4 runs (100 atoms): 653 to 1,198 s each on 16 vCPUs (AMD EPYC).", "r²SCAN+rVV10 elastic constants in VASP, 6 runs (98 to 100 atoms): 725 to 2,167 s each on 16 vCPUs (AMD EPYC, Intel Xeon).", "HSE06 levels in VASP, 4 runs (100 atoms): 161 to 271 s each on 16 vCPUs (AMD EPYC, Intel Xeon).", "r²SCAN optical spectrum in VASP, 4 runs (100 atoms): 593 to 936 s each on 16 vCPUs (AMD EPYC, Intel Xeon)."]}